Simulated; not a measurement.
{"formula": "Tb4Sb3", "space_group": "I-43d", "property": "plasma frequency and Fermi velocity", "method": {"name": "r²SCAN+rVV10", "program": "Our DFT code and BoltzTraP2 26.3.1", "known_error": "In our tests on 28 metals, its plasma frequencies missed the measured ones by 13% in the median and were mostly too high, most of all in the magnets Fe and FeSn, at 1.7 and 2.6 times the measured."}, "notes": ["BoltzTraP2 interpolated the bands from 70 irreducible k-points. The sums over the Fermi surface are at 300 K, without spin–orbit coupling. The plasma frequency is Drude's, unscreened. All electrons are taken to have one mean free path λ, which isn't calculated. Correlations that make electrons heavier are left out.", "The remaining notes are on the crystal's structure and ground state.", "Tb is calculated as trivalent, with its 4f electrons held in the core, so their moment and levels are left out. Its PAW file is pslibrary's, regenerated with an added f projector that was set by agreement with VASP.", "The ground state's values with spin–orbit coupling are our DFT code's without it, plus the changes that VASP finds in r²SCAN, since our DFT code can't add it with our PAW files that hold 4f electrons in the core."], "structure": {"cell": {"a": 9.162}, "sites": [["Tb", "16c", 0.0718, 0.0718, 0.0718], ["Sb", "12a", 0.375, 0, 0.25]], "relaxed_in": "r²SCAN+rVV10", "starting_structure": "a measured one from the Crystallography Open Database"}, "values": {"plasma_frequency_eV": 2.42, "rms_fermi_velocity_1e5_m_per_s": 2.58, "resistivity_times_mean_free_path_1e-16_ohm_m2": 22.8}, "ground_state": {"method": "r²SCAN+rVV10", "program": "our DFT code", "energy_above_hull_meV_per_atom": 31, "magnetic_order_without_4f_moments": "none"}, "notes_on_the_results": {"notes": ["On their own k-mesh, these sums have 0.93 states per eV and atom at the Fermi level."]}, "run_times": {"this_property": ["Our DFT code, r²SCAN+rVV10 single point with band energies (14 atoms, 5×5×5 k-mesh, bands at 16 k-points): 23 s on 4 vCPUs (AMD EPYC).", "Our DFT code, r²SCAN+rVV10 single point with band energies, 4 runs (14 atoms, 5×5×5 k-mesh): from 17 s (bands at 34 k-points) to 55 s (bands at 320 k-points) on 16 vCPUs (AMD EPYC), summing to 2.5 min.", "BoltzTraP2, band interpolation and Boltzmann transport, 3 runs (14 atoms, 6 bands): from 3 s (16 irreducible k-points) to 4 s (70 irreducible k-points) on 4 vCPUs (AMD EPYC), summing to 11 s.", "Together these used 43 vCPU-minutes."]}}